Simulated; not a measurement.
{"formula": "BaPt2P3", "space_group": "P2_1/c", "property": "vacancy", "of": {"defect": "Pt vacancy", "site": ["Pt", "2b", 0.5, 0, 0], "charge": 0}, "method": {"name": "r²SCAN supercell, relaxed in a fixed cell", "program": "dft", "known_error": "In 25 pure metals the vacancy's energy was 0.3 eV from the measured one on average and up to 1.1 eV off, and five vacancies other than O's in compounds with a gap were 0.2 to 1.1 eV too low; no alloy or metallic compound was checked, and of magnetic compounds only two oxides, whose O vacancies were 0.3 and 0.9 eV too high."}, "notes": ["It is in a supercell of 72 atoms that repeats every 10.2 Å.", "In the compound the chemical potential of Pt is at most its element's, and wherever it is lower, the vacancy costs less by as much.", "This functional tends to spread holes that may really be localised, with a distortion and a deep level, and no starting structure was made to localise a single one.", "Only the neutral defect was calculated, though in a crystal with a gap a charged one may cost less.", "An element's sites are numbered in the order in which the structure lists them.", "The values leave out spin–orbit coupling."], "caution": "The crystal's structure or ground state is in some doubt; see the notes after the results.", "values": {"formation_energy_with_its_atom_put_in_its_element_eV": 1.95, "the_same_with_no_atom_moved_eV": 2.11, "element_as": "fcc Pt (space group Fm-3m)", "change_of_net_moment_muB": 0.0}, "structure": {"cell": {"a": 8.365, "b": 5.802, "c": 11.7, "beta": 106.78}, "sites": [["Ba", "4e", 0.2403, 0.0861, 0.3521], ["Pt", "2a", 0, 0, 0], ["Pt", "2b", 0.5, 0, 0], ["Pt", "4e", 0.3384, 0.5161, 0.1613], ["P", "4e", 0.0693, 0.1207, 0.5699], ["P", "4e", 0.2757, 0.6158, 0.5829], ["P", "4e", 0.4551, 0.1522, 0.1746]], "relaxed_in": "r²SCAN", "starting_structure": "a calculated one from the Materials Project"}, "ground_state": {"method": "r²SCAN", "program": "dft", "energy_above_hull_meV_per_atom": 0, "magnetic_order": "none"}, "notes_on_the_results": {"notes": ["Of the sites that DFT relaxed, the cheapest is Pt2.", "Relaxing moves the nearest atoms: 4 P by between 0.06 Å inwards and 0.13 Å outwards.", "The crystal's gap in r²SCAN is 0.18 eV, and the vacancy leaves 2.0 holes in the valence band or near it.", "A learned potential (PET-OMat) gave DFT its first guess, and found no other low minimum by pushing the atoms around this vacancy. Five further starting structures for DFT, on one of the sites, had a new bond or two between the vacancy's anions, or one anion moved into the empty site. Those gave no clearly lower form. Further sites were relaxed only with that potential, which puts Pt3 and Pt1 higher, though it can misrank them.", "The remaining notes are on the crystal's structure and ground state.", "In r²SCAN, a gap as narrow as this crystal's is often half the real one, or less."]}, "run_times": {"this_property": ["The learned potential PET-OMat, relaxations of a supercell with a vacancy (71 atoms, 3 defect positions): 53 s on 16 vCPUs (AMD EPYC).", "r²SCAN relaxation in a fixed cell, 7 runs (8 k-points): from 59 s (71 atoms, 5 steps) to 4.0 min (71 atoms, 17 steps) on 16 vCPUs (Intel Xeon), summing to 12 min.", "r²SCAN single point, 15 runs: from 35 s (71 atoms, 8 k-points) to 2.8 min (71 atoms, 8 k-points, spin-polarised) on 16 vCPUs (Intel Xeon), summing to 24 min.", "r²SCAN single point (24 atoms, 24 k-points): 13 s on 4 vCPUs (AMD EPYC).", "Together these used 10 vCPU-hours.", "Its runs, timed or not, include those on the perfect crystal, but not any shared ones behind its element's energy."]}}